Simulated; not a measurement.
{"formula": "CrZrSe3", "space_group": "R-3", "property": "plasma frequency and Fermi velocity", "method": {"name": "r²SCAN", "program": "The DFT code and BoltzTraP2 26.3.1", "known_error": "In our tests on 28 metals, its plasma frequencies missed the measured ones by 13% in the median and were mostly too high, most of all in the magnets Fe and FeSn, at 1.7 and 2.6 times the measured."}, "notes": ["BoltzTraP2 interpolated the bands from 464 irreducible k-points. The sums over the Fermi surface are at 300 K, without spin–orbit coupling. The plasma frequency is Drude's, unscreened. All electrons are taken to have one mean free path λ, which isn't calculated. Correlations that make electrons heavier are left out.", "These are the figures of the magnetic order that is given, and can change much with that order.", "The remaining notes are on the crystal's structure and ground state.", "Without a U, r²SCAN can turn an insulating sulfide or selenide with moments into a metal, as r²SCAN did GaV₄S₈ in our tests, though most such metals had no gap in HSE06 either.", "r²SCAN can give a metal moments that are too large, or that the real one lacks, and can choose the wrong order.", "r²SCAN puts the magnetic metals Cr, Fe and Co too low in energy beside many of their compounds, so this crystal's energy above the hull may be too high."], "caution": "The crystal's structure or ground state is in some doubt; see the notes after the results.", "structure": {"cell": {"a": 6.553, "c": 18.258}, "sites": [["Cr", "6c", 0, 0, 0.1599], ["Zr", "6c", 0, 0, 0.341], ["Se", "18f", 0.0109, 0.3504, 0.4201]], "relaxed_in": "r²SCAN", "starting_structure": "a calculated one from the Alexandria database"}, "values": {"plasma_frequency_eV": 1.61, "rms_fermi_velocity_1e5_m_per_s": 2.98, "resistivity_times_mean_free_path_1e-16_ohm_m2": 60.8, "lowest_plasma_frequency_eV": 1.53, "highest_plasma_frequency_eV": 1.75, "resistivity_times_mean_free_path_along_best_axis_1e-16_ohm_m2": 54.3, "resistivity_times_mean_free_path_along_worst_axis_1e-16_ohm_m2": 64.6, "spin_polarisation_of_current_percent": 100}, "ground_state": {"method": "r²SCAN", "program": "dft", "energy_above_hull_meV_per_atom": 57, "magnetic_order": "ferromagnetic"}, "notes_on_the_results": {"notes": ["The plasma frequency is 1.53 eV in the ab plane and 1.75 along c, with a root mean square of 1.61.", "The resistivity times λ is 64.6 × 10⁻¹⁶ Ω m² in the ab plane and 54.3 along c, with a harmonic mean of 60.8.", "The mean plasma frequency is 1.61 eV for the majority spin and 0.00 eV for the minority spin, which add in squares. In these sums the two spins have 0.25 and 0.00 states per eV and atom. With one relaxation time, the current's spin polarisation is 100%, in favour of the majority spin.", "The remaining notes are on the crystal's structure and ground state.", "The Cr ions lie on a symmetry axis and, by a rough count from the net moment, may have their d level partly filled, and no run started from a Jahn–Teller distortion that alternates from ion to ion. So r²SCAN could have missed a gap that needs such a distortion, or an order of the orbitals or charges."]}, "run_times": {"this_property": ["r²SCAN single point with band energies, 5 runs (10 atoms, 432 k-points, spin-polarised): from 20 s (bands at 60 k-points) to 44 s (bands at 320 k-points) on 16 vCPUs (AMD EPYC), summing to 2.8 min.", "BoltzTraP2, band interpolation and Boltzmann transport, 3 runs (10 atoms, 6 bands): from 3 s (60 irreducible k-points) to 5 s (464 irreducible k-points) on 4 vCPUs (AMD EPYC), summing to 11 s.", "Together these used 46 vCPU-minutes."]}}